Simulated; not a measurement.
{"formula": "Ru3IrO8", "space_group": "Immm", "property": "Mössbauer parameters", "of": {"nucleus": "193Ir"}, "method": {"name": "r²SCAN", "program": "dft", "known_error": "These runs use the DFT code's usual PAW data, as the ground state did."}, "notes": ["The hyperfine field rests on the calculated magnetic order, leaves out its orbital and dipolar parts, which can be as large, and isn't given as a value. It has hardly been tested at this nucleus, and may be several times off.", "Spin–orbit coupling is left out, which can move the gradients at and beside Ir. In our tests it moved some heavy elements' by next to nothing, and Bi's in Bi₂Se₃ by over half.", "The gradients are those of the magnetic state, whose order, uneven filling of the orbitals or slight distortion can give a site a gradient or an asymmetry that the structure's symmetry forbids.", "Where the asymmetry is near 1, the signs and Vzz's axis say little.", "The remaining notes are on the crystal's structure and ground state.", "Without a U, r²SCAN can turn an insulating oxide or halide with moments into a metal.", "The magnetic orders were compared without spin–orbit coupling, which is strong on Ru, and can change which is lowest.", "r²SCAN can give a metal moments that are too large, or that the real one lacks, and can choose the wrong order."], "values": {"sites": {"Ir": {"isomer_shift_mm_per_s": -0.71, "quadrupole_splitting_mm_per_s": -3.44, "Vzz_1e21_V_per_m2": -19.9, "asymmetry": 0.87, "Vzz_axis": "along a", "contact_hyperfine_field_T": null}}}, "structure": {"cell": {"a": 6.259, "b": 6.347, "c": 6.341}, "sites": [["Ru", "2a", 0, 0, 0], ["Ru", "4f", 0.2507, 0.5, 0], ["Ir", "2b", 0, 0.5, 0.5], ["O", "4i", 0, 0, 0.3058], ["O", "4j", 0.5, 0, 0.3061], ["O", "8n", 0.2496, 0.1941, 0]], "relaxed_in": "r²SCAN", "starting_structure": "an ordered model of a disordered alloy, made by putting other elements into a structure from the Materials Project or the Crystallography Open Database and relaxing it with the learned potential PET-OMat"}, "ground_state": {"method": "r²SCAN", "program": "dft", "energy_above_hull_meV_per_atom": 0, "magnetic_order": "ferrimagnetic"}, "notes_on_the_results": {"notes": ["The parameters are for atoms at rest. Velocities are for the γ ray of 73 keV. The splitting has the sign of eQVzz, for the ground level's tabulated quadrupole moment Q of +751 mb (Stone, IAEA, INDC(NDS)-0833, 2021).", "At Ir the calculation gives a contact hyperfine field of +16.9 T, counted as positive along the crystal's net spin moment.", "By Löwdin's projections in the DFT code, Ir's d orbitals hold 6.98 electrons, and dxy + dx²−y² − (dxz + dyz)/2 − dz² is −0.12, with z along the axis of Vzz. These counts move charge from anions to cations, so they compare only between sites with like neighbours, and to about 0.03 electron. A positive imbalance makes Vzz more positive, but uneven p orbitals, which aren't counted, often outweigh it.", "The isomer shift is against Ir metal, from the density at the nucleus by a straight line that is fitted to the measured shifts of 7 sites. So few sites make the known error itself unsure, and five of them are complex ions, which we calculated in salts of our own choice."]}, "run_times": {"this_property": ["r²SCAN single point with electric field gradients (12 atoms, 1,372 k-points, spin-polarised): 9.4 min on 4 vCPUs (Intel Xeon).", "r²SCAN single point with electric field gradients on a coarser k-mesh as a check (12 atoms, 9×9×9 k-mesh, spin-polarised): 84 s on 4 vCPUs (Intel Xeon).", "r²SCAN single point (12 atoms, 9×9×9 k-mesh, spin-polarised): 37 s on 16 vCPUs (AMD EPYC).", "Together these used 53 vCPU-minutes."]}}